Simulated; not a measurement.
{"formula": "YbAuGaAl2", "space_group": "I4mm", "property": "electric field gradients and quadrupole couplings", "method": {"name": "r²SCAN", "program": "dft", "known_error": "These runs use's own PAW data, which differ from the ground state's."}, "notes": ["The gradients are for atoms at rest. Vzz is the tensor's principal value of largest size. A coupling is the size of eQVzz/h, for the isotope's tabulated quadrupole moment Q (Stone, IAEA, INDC(NDS)-0833, 2021).", "Spin–orbit coupling is left out, which can move the gradients at and beside Yb and Au. In our tests it moved some heavy elements' by next to nothing, and Bi's in Bi₂Se₃ by over half.", "The remaining notes are on the crystal's structure and ground state.", "r²SCAN binds trivalent Yb too weakly, by about 0.6 eV for each Yb atom beyond its usual error, and divalent YbCl₂ by 0.4, in our tests against measurement. It also puts Yb's filled 4f levels too high, which narrows the gap of a compound of divalent Yb or closes it."], "caution": "Some of these results are doubtful; see the notes after them.", "values": {"sites": {"Yb": {"Vzz_1e21_V_per_m2": null}, "Au": {"Vzz_1e21_V_per_m2": -11.8, "asymmetry": 0.0, "Vzz_axis": "along c (towards a neighbouring Ga)", "isotope": "197Au", "quadrupole_coupling_size_MHz": 156, "highest_NQR_line_MHz": 78.0}, "Ga": {"Vzz_1e21_V_per_m2": -1.52, "asymmetry": 0.0, "isotope": "69Ga", "quadrupole_coupling_size_MHz": 6.29, "highest_NQR_line_MHz": 3.15}, "Al": {"Vzz_1e21_V_per_m2": -1.02, "asymmetry": 0.64, "isotope": "27Al", "quadrupole_coupling_size_MHz": 3.62, "highest_NQR_line_MHz": 1.02}}}, "structure": {"cell": {"a": 4.117, "c": 11.371}, "sites": [["Yb", "2a", 0, 0, 0], ["Au", "2a", 0, 0, 0.3802], ["Ga", "2a", 0, 0, 0.6029], ["Al", "4b", 0, 0.5, 0.2447]], "relaxed_in": "r²SCAN", "starting_structure": "a calculated one from the Open Quantum Materials Database"}, "ground_state": {"method": "r²SCAN", "program": "dft", "energy_above_hull_meV_per_atom": 0, "magnetic_order": "none"}, "notes_on_the_results": {"notes": ["In 10²¹ V/m², Vzz comes out as +8.7 (asymmetry 0.00) at Yb. That isn't given as a value, since the f shell may be partly filled, and this calculation can't be relied on for which of its orbitals are filled.", "By Löwdin's projections in the DFT code, Au's d orbitals hold 9.53 electrons, and dxy + dx²−y² − (dxz + dyz)/2 − dz² is +0.02, with z along the axis of Vzz. These counts move charge from anions to cations, so they compare only between sites with like neighbours, and to about 0.03 electron. A positive imbalance makes Vzz more positive, but uneven p orbitals, which aren't counted, often outweigh it.", "The gradient at Au is less sure than the known error says. Those of linear gold(I) were 11 to 38% too small, and those of square-planar gold(III) up to 1.9 mm/s off, most of all where the measured one is near zero.", "At Ga and Al, a coarser mesh of k-points may change the gradient by up to a quarter, or by 0.04 × 10²¹ V/m² where it is small."]}, "run_times": {"this_property": ["r²SCAN single point with electric field gradients (5 atoms, 4,000 k-points): 85 s on 4 vCPUs (Intel Xeon).", "r²SCAN single point with electric field gradients on a coarser k-mesh as a check (5 atoms, 1,944 k-points): 29 s on 4 vCPUs (Intel Xeon).", "r²SCAN single point (5 atoms, 864 k-points): 35 s on 4 vCPUs (Intel Xeon).", "Together these used 9.9 vCPU-minutes."]}}